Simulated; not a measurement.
{"formula": "MnCoGe", "space_group": "Ima2", "property": "Bader charges", "method": {"name": "r²SCAN, with Bader's analysis of the density", "program": "our DFT code", "known_error": "In our tests on over 100 crystals, our DFT code's and VASP's mean charges of an element differed by 0.01 e in the median, and by about 0.3 e at most, in perchlorates, where our DFT code's match a calculation with all the electrons."}, "notes": ["Sites are numbered by element in the order of the structure's list, and are given only where an element's atoms differ by 0.05 e or more.", "A Bader charge is not an oxidation state: in a salt it's usually smaller, and in an alloy it also counts how the atoms share the space.", "Our own script averages the atoms' charges, and gives any maximum of the density on a bond between two like atoms of a non-metal or metalloid to those atoms.", "Electrons between the atoms, as in an electride, count as an atom's unless the density has a maximum there.", "The remaining notes are on the crystal's structure and ground state.", "r²SCAN can give a metal moments that are too large, or that the real one lacks, and can choose the wrong order.", "r²SCAN's large moments on Mn made several metals' volumes over 5% too large in our tests."], "values": {"mean_charges_e": {"Mn": 0.72, "Co": -0.2, "Ge": -0.52}, "charges_of_unlike_sites_e": {"Co1": -0.15, "Co2": -0.22, "Ge1": -0.36, "Ge2": -0.6}, "mean_basin_volumes_Å3": {"Mn": 11.0, "Co": 12.3, "Ge": 15.5}}, "structure": {"cell": {"a": 6.786, "b": 10.843, "c": 6.337}, "sites": [["Mn", "4b", 0.25, 0.0077, 0], ["Mn", "4b", 0.25, 0.2162, 0.372], ["Mn", "4b", 0.25, 0.6903, 0.8963], ["Co", "4a", 0, 0, 0.3398], ["Co", "8c", 0.0357, 0.6268, 0.2228], ["Ge", "4b", 0.25, 0.0265, 0.6015], ["Ge", "8c", 0.0086, 0.6686, 0.5903]], "relaxed_in": "r²SCAN", "starting_structure": "a calculated one from the Open Quantum Materials Database"}, "ground_state": {"method": "r²SCAN", "program": "our DFT code", "energy_above_hull_meV_per_atom": 0, "magnetic_order": "ferromagnetic"}, "run_times": {"this_property": ["Our DFT code, r²SCAN single point with Bader charges (18 atoms, 432 k-points, spin-polarised): 2.7 min on 16 vCPUs (AMD EPYC)."]}}